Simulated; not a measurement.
{"formula": "Lu", "space_group": "P6_3/mmc", "property": "the elastic constants, and the bulk, shear and Young's moduli, in HSE06+D3", "method": {"name": "small strains in HSE06, starting from the crystal as relaxed in HSE06+D3", "program": "dft", "run_in": "HSE06+D3", "as_run": ["There are no reliable elastic constants in HSE06+D3. The change in r²SCAN's energies between the two k-meshes doesn't fit a stress that is linear in the strain, so it can't correct for the coarse k-mesh."], "in_general": "The crystal is relaxed in HSE06, with D3 dispersion if its ground state is in HSE06+D3 or has layers, chains or molecules, and strained slightly along each independent direction, in its magnetic order. Each cell's atoms are relaxed on a coarse k-mesh, and r²SCAN's change of stress on a fine one corrects for that, except in magnetic, correlated or nearly gapless insulators. The moduli are Hill's means at 0 K. The DFT code relaxes the crystal and each strained cell's atoms, and gives the stresses. Our own scripts combine them and fit the constants."}, "caution": "Some of these results are doubtful; see the notes after them.", "values": {"bulk_modulus_in_HSE06+D3_in_GPa": null, "shear_modulus_in_HSE06+D3_in_GPa": null, "Young's_modulus_in_HSE06+D3_in_GPa": null}, "structure": {"cell": {"a": 3.455, "c": 5.553}, "sites": [["Lu", "2c", "1/3", "2/3", 0.25]], "relaxed_in": "HSE06+D3", "starting_structure": "a measured one from the Crystallography Open Database"}, "notes_on_the_results": {"notes": ["There are no reliable elastic constants in HSE06+D3. The change in r²SCAN's energies between the two k-meshes doesn't fit a stress that is linear in the strain, so it can't correct for the coarse k-mesh.", "A linear fit to the stresses all the same gives, in GPa, C₁₁ = 108, C₁₂ = 35.7, C₁₃ = 13.9, C₃₃ = 119, C₄₄ = 42.1 (atoms relaxed under strains of about 2%, x along a and y in the plane of a and b). Hill's mean of those gives a bulk modulus of 51.2 GPa and a shear modulus of 41.6 GPa. These numbers may be far off, and don't count as results."]}, "run_times": {"this_calculation": ["r²SCAN+rVV10 relaxation in a fixed cell for the elastic constants, 5 runs (2 atoms, 8,640 k-points, spin-polarised): from 27 s (1 step) to 5.8 min (3 steps) on 16 vCPUs, summing to 11 min.", "HSE06+D3 relaxation in a fixed cell for the elastic constants, 5 runs (2 atoms, 847 k-points, spin-polarised): from 70 s (1 step) to 11 min (2 steps) on 16 vCPUs, summing to 23 min.", "r²SCAN+rVV10 single point for the elastic constants, 12 runs (2 atoms, spin-polarised): from 24 s (847 k-points) to 2.1 min (8,640 k-points) on 4 vCPUs (Intel Xeon), summing to 14 min.", "r²SCAN+rVV10 single point for the elastic constants, 2 runs (2 atoms, 8,640 k-points, spin-polarised): 1.7 to 3.2 min each on 16 vCPUs.", "HSE06+D3 single point for the elastic constants, 4 runs (2 atoms, 1,176 k-points, spin-polarised): 3.1 to 9.7 min each on 16 vCPUs, summing to 25 min.", "Together these used 18 vCPU-hours."]}}